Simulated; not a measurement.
{"formula": "V6RhAs", "space_group": "Pm-3", "property": "relaxed structure and formation energy", "method": {"name": "r²SCAN", "program": "dft", "known_error": "On alloys and other crystals with few anions or none in our tests, it missed measured formation enthalpies by 0.05 eV per atom and volumes by 1.5% on average. Its competing phases and elements may have used any of our builds. Put on one zero, their energies agreed within 0.13 meV per atom in nine of ten, but about one magnetic run in fifty ended in another state."}, "notes": ["A learned potential took the relaxation's first steps, and DFT finished it. No distortion of lower symmetry was looked for, except any that an order of spins or orbitals brings, so the crystal may be unstable against one.", "The hull is built from a list of measured and predicted phases of these elements, in the same method. Most of those were relaxed by a learned potential and then loosely by DFT, which in a few left the potential's cell as it was.", "In our tests the cohesive energies of 22 transition metals missed by 0.4 eV per atom on average, and a compound carries its elements' errors in proportion.", "The states at the Fermi level are averaged over about 0.1 eV.", "The formation energy is relative to bcc V, fcc Rh and black As (not its usual form).", "Our list of phases has no other structure of this formula, so none was compared."], "structure": {"cell": {"a": 4.737}, "sites": [["V", "6f", 0.25, 0, 0.5], ["Rh", "1a", 0, 0, 0], ["As", "1b", 0.5, 0.5, 0.5]], "relaxed_in": "r²SCAN", "before_relaxation": {"source": "a calculated one, made by putting other elements into a structure from the Materials Project or the Crystallography Open Database and relaxing it with the learned potential PET-OMat", "space_group": "Pm-3", "cell": {"a": 4.756}, "sites": [["V", "6f", 0.2512, 0, 0.5], ["Rh", "1a", 0, 0, 0], ["As", "1b", 0.5, 0.5, 0.5]]}}, "values": {"formation_energy_eV_per_atom": -0.385, "energy_above_hull_meV_per_atom": 61, "cohesive_energy_eV_per_atom": 4.93, "band_gap_eV": 0.0, "states_at_fermi_level_per_eV_per_atom": 1.27, "unenhanced_sommerfeld_coefficient_mJ_per_K2_per_mol_of_atoms": 2.98, "density_g_per_cm3": 7.55, "volume_Å3_per_atom": 13.29, "magnetic_order": "none", "dimensions_of_bonding": 3, "is_polar": false, "nearest_neighbours_Å": {"V–V": 2.37, "V–As": 2.65, "V–Rh": 2.65}, "neighbours": {"V": "10 V (2 at 2.37 and 8 at 2.90 Å), 2 Rh at 2.65 Å and 2 As at 2.65 Å", "Rh": "12 V at 2.65 Å [icosahedron]", "As": "12 V at 2.65 Å [AsV₁₂ icosahedron]"}, "lowest_mixture_of_other_formulas": [{"formula": "V3As", "space_group": "Pm-3n", "share_of_atoms": 0.5, "formation_energy_eV_per_atom": -0.527, "structure_is_from": "the Materials Project"}, {"formula": "V3Rh", "space_group": "Pm-3n", "share_of_atoms": 0.5, "formation_energy_eV_per_atom": -0.365, "structure_is_from": "the Materials Project"}], "energy_above_that_mixture_meV_per_atom": 61}, "notes_on_the_results": {"notes": ["No lower state came from starting with parallel or opposed spins."]}, "run_times": {"relaxation_and_ground_state": ["The learned potential PET-OMat, first guess at the structure, which DFT may not use (8 atoms): 6 s on 4 vCPUs (Intel Xeon).", "r²SCAN single point, 8 runs (8 atoms): from 7 s (432 k-points, light settings) to 32 s (432 k-points, spin-polarised, light settings) on 4 vCPUs (AMD EPYC), summing to 1.9 min.", "r²SCAN single point, 3 runs (16 atoms, spin-polarised, light settings): from 12 s (6×6×6 k-mesh) to 25 s (216 k-points) on 16 vCPUs (AMD EPYC), summing to 51 s.", "r²SCAN relaxation (8 atoms, 432 k-points, 5 steps): 12 s on 4 vCPUs (AMD EPYC).", "r²SCAN single point with band energies (8 atoms, 432 k-points, bands at 121 k-points): 16 s on 4 vCPUs (AMD EPYC).", "Together these used 23 vCPU-minutes."]}}